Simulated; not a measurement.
{"formula": "ScWN3", "space_group": "R3c", "property": "point defect", "of": {"defect": "W on Sc's site"}, "method": {"name": "r²SCAN supercell at one k-point, searched from several starting structures in PBEsol, relaxed in VASP, given its energies by single points in our DFT code, corrected for its size, and set against HSE06's band edges", "program": "VASP 6.6.1 for the supercells' structures, with our DFT code for their energies, our DFT code for the band edges and the permittivity, and pydefect 0.10.1 for the correction", "known_error": "This sort of defect wasn't checked systematically, but donors' levels deeper than 0.1 eV were 0.4 eV from measured ones on average, and anion vacancies' 0.6 eV; formation energies were 0.5 eV off for Schottky and Frenkel pairs, nearly all in halides, and a like calculation of neutral oxygen vacancies was 0.8 eV off. All those tests but the oxygen vacancies' had VASP's energies for the supercells, and not our DFT code's. The cells weren't relaxed again in our DFT code, which would usually change the energies only slightly."}, "notes": ["Charges from +3 to +1 were calculated, in a supercell of 80 atoms whose images lie 10.6 Å apart. There, at one mean-value k-point, away from Γ, VASP relaxed twelve defect structures with PBEsol, and then, with r²SCAN, the best at each charge that the defect held. A relaxation stops, often at its first step in the second functional, once it is predicted to gain under 4 meV more in the first or 8 meV in the second, and that gain is counted. One that runs out of steps may have up to 50 meV left. The size correction (after Kumagai and Oba) uses a static permittivity of 23 to 90 by axis.", "Each charge's spin was chosen at a k-point that splits degenerate levels, and in PBEsol unless another came close there, so a higher one may be the true one. Only the nearest neighbours are listed, so longer bonds may be left out. HSE06 often makes so wide a gap too narrow, by a few tenths of an eV or, in the widest, by over 2 eV, so levels may lie further from one edge or both than is given, and one just inside the true gap may be missed. The edges' error also passes into the formation energies of charged states, and of those with a shallow or localised carrier.", "The remaining notes are on the crystal's structure and ground state.", "The gap in r²SCAN is typically 20 to 30% too narrow, by our tests.", "With spin–orbit coupling a gap in r²SCAN is usually too narrow, so it needn't be nearer the real one than the gap without."], "caution": "Some of these results are doubtful; see the notes after them.", "values": {"host_band_gap_eV": 2.44, "stable_charges": [3, 2, 1, 0], "further_charges_may_be_stable": true, "transition_levels": [{"charges": "+3/+2", "above_valence_band_eV": 2.42, "below_conduction_band_eV": 0.02, "kind": "shallow donor"}, {"charges": "+2/+1", "above_valence_band_eV": 2.43, "below_conduction_band_eV": 0.01, "kind": "shallow donor"}, {"charges": "+1/0", "above_valence_band_eV": 2.44, "below_conduction_band_eV": 0.0, "kind": "shallow donor"}], "formation_energy_with_fermi_level_at_valence_band_top_eV": {"+3": -5.02, "+2": -2.6, "+1": -0.17, "0": null}, "formation_energy_with_fermi_level_in_mid_gap_eV": -1.36, "growth_for_these_energies": {"chemical_potentials_from_elements_at_0_K_eV": {"W": -1.4, "Sc": -4.36}, "in_equilibrium_with": ["the phases into which the crystal would decompose, in its place", "solid ScN from the Materials Project", "solid W₂N₃ from the Materials Project"]}}, "structure": {"cell": {"a": 5.318, "c": 14.16}, "sites": [["Sc", "6a", 0, 0, 0], ["W", "6a", 0, 0, 0.2207], ["N", "18b", 0.0545, 0.3402, 0.2782]], "relaxed_in": "r²SCAN", "starting_structure": "a calculated one from the Alexandria database"}, "ground_state": {"method": "r²SCAN", "program": "our DFT code", "energy_above_hull_meV_per_atom": 49, "magnetic_order": "none"}, "notes_on_the_results": {"notes": ["Aligned by the mean electrostatic potential, HSE06's valence-band top lies 0.42 eV below r²SCAN's, and its conduction-band bottom 0.27 eV above r²SCAN's, whose gap is 1.75 eV with the supercell's settings. These values leave out spin–orbit coupling, which narrows the ground state's gap by 0.11 eV. Unless it is said below, a deep level stays put while those edges move, so its depth changes by that edge's shift.", "The formation energies and levels are from single points in our DFT code with r²SCAN, at the same k-point, on the structures that VASP relaxed: the perfect cell's and the defect's at charges of +3, +2 and +1. The elements' energies are our DFT code's too, as the chemical potentials are. The structures, the spins, the orbitals that decide which states count and the band masses are VASP's. So are r²SCAN's own gap and band edges above.", "The level (+3/+2) is shallow: no deeper state of its electron was found by a search that began in PBEsol, and a hydrogen-like model with a calculated band mass of 0.6 free-electron masses binds it by roughly 0.023 eV. The level (+2/+1) is shallow: no deeper state of its electron was found by a search that began in PBEsol, and a hydrogen-like model with a calculated band mass of 0.6 free-electron masses binds it by roughly 0.01 eV. The level (+1/0) is shallow: no supercell had that charge, and a hydrogen-like model with a calculated band mass of 0.6 free-electron masses binds it by under 0.01 eV.", "At a charge of +3, it has 6 N at 1.85 to 2.35 Å, where Sc had 6 N at 2.19 to 2.27 Å.", "By these energies the crystal can't form from N₂ at 1000 K and 1 bar (−1.03 eV for N), so, of the growths that its competing phases allow, the one that needs the least of that gas is taken, whether or not it is the best. These energies put the crystal 48 meV per atom above its competing phases of other formulas, so it is taken as level with them, which narrows the chemical potentials' range or fixes them.", "Where W has a partly filled d or f shell, its levels are less sure, since r²SCAN misplaces such a shell. No run was made at a charge of 0, so a deeper state there isn't ruled out. No run was made at a negative charge, since the search stops where PBEsol shows no level of the defect's own for more electrons, so such a state isn't ruled out.", "With the Fermi level near enough to the valence-band top its energy is below zero, so it would form until it had pushed the Fermi level back.", "At some charges this defect may be lower with a carrier that traps itself beside it, since such a trap wasn't sought at every charge. So the values that this is likeliest to change aren't given, and the others are for the structures that were found."]}, "run_times": {"this_property": ["Our DFT code, r²SCAN single point (10 atoms, 108 k-points): 9 s on 4 vCPUs (AMD EPYC).", "Our DFT code, HSE06 single point with band energies (10 atoms, 108 k-points, bands at 4 k-points): 41 s on 16 vCPUs (AMD EPYC).", "Our DFT code, r²SCAN single point with band energies (10 atoms, 196 k-points, bands at 4 k-points): 10 s on 4 vCPUs (AMD EPYC).", "Our DFT code, r²SCAN DFPT Γ-point phonons, permittivity and Born charges with their ground state (10 atoms, 5×5×5 k-mesh, further k-points of its own for the field's response): 23 s on 16 vCPUs (AMD EPYC).", "pydefect, finite-size charge corrections, 15 runs: 2 to 3 s each on 4 vCPUs (Intel Xeon), summing to 33 s.", "Our DFT code, r²SCAN single point, 4 runs (80 atoms, 1 k-point): from 29 s to 59 s (spin-polarised, charged cell) on 4 vCPUs (Intel Xeon), summing to 2.5 min.", "Its runs, timed or not, include those on the perfect crystal, and any on an element, but not those behind its hull of competing phases."]}}